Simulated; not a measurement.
{"formula": "Ca2AgAl3", "space_group": "P6_3/mmc", "property": "electric field gradients and quadrupole couplings", "method": {"name": "r²SCAN", "program": "dft", "known_error": "In our tests on 74 crystals, 83 quadrupole couplings of various elements lay typically 10% from the measured ones, and within 25% four times in five, though small ones can be far off."}, "notes": ["The gradients are for atoms at rest. Vzz is the tensor's principal value of largest size. A coupling is the size of eQVzz/h, for the isotope's tabulated quadrupole moment Q (Stone, IAEA, INDC(NDS)-0833, 2021)."], "caution": "Some of these results are doubtful; see the notes after them.", "structure": {"cell": {"a": 5.669, "c": 9.067}, "sites": [["Ca", "4f", "1/3", "2/3", 0.0636], ["Ag", "2a", 0, 0, 0], ["Al", "6h", 0.8317, 0.6634, 0.25]], "relaxed_in": "r²SCAN", "starting_structure": "a calculated one from the Alexandria database"}, "values": {"sites": {"Ca": {"Vzz_1e21_V_per_m2": 0.45, "asymmetry": 0.0, "isotope": "43Ca", "quadrupole_coupling_size_MHz": 0.448, "highest_NQR_line_MHz": 0.096}, "Ag": {"Vzz_1e21_V_per_m2": -0.54, "asymmetry": 0.0}, "Al": {"Vzz_1e21_V_per_m2": 0.94, "asymmetry": 0.01, "Vzz_axis": "at right angles to c", "isotope": "27Al", "quadrupole_coupling_size_MHz": 3.34, "highest_NQR_line_MHz": 1.0}}}, "ground_state": {"method": "r²SCAN", "program": "dft", "energy_above_hull_meV_per_atom": 0, "magnetic_order": "none"}, "notes_on_the_results": {"notes": ["At Al, a coarser mesh of k-points changes the gradient by 5%.", "Among the atoms of Al, Vzz lies along 3 different directions.", "By Löwdin's projections, Al's p orbital along the axis of Vzz holds 0.70 electrons, and the two across it 0.91 each on average. These counts move charge from anions to cations, so they compare only between sites with like neighbours, and to about 0.03 electron. In our tests such counts followed large changes of a gradient, but not always those of about 10%.", "At Ca and Ag, a coarser mesh of k-points may change the gradient by up to a quarter, or by 0.04 × 10²¹ V/m² where it is small."]}, "run_times": {"this_property": ["r²SCAN single point with electric field gradients (12 atoms, 847 k-points): 7 s on 16 vCPUs (AMD EPYC).", "r²SCAN single point with electric field gradients (12 atoms, 486 k-points): 12 s on 4 vCPUs (AMD EPYC).", "r²SCAN single point (12 atoms, 486 k-points): 21 s on 4 vCPUs (AMD EPYC).", "Together these used 4.1 vCPU-minutes."]}}